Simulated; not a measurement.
{"formula": "CaAl12O19", "space_group": "P6_3mc", "property": "surface energy and band edges", "of": {"face": "(0 0 0 1)", "terminations": ["Al, with 4 O at 0.91 Å, 3 Al at 1.79 Å, 4 O at 3.02 Å, Al at 3.56 Å, Al at 4.18 Å, Al at 4.79 Å, 4 O at 5.33 Å, 3 Al at 6.58 Å, 4 O at 7.44 Å, Al at 8.37 Å and Ca at 9.56 Å beneath it as cut", "Al, with 3 O at 0.18 Å beneath it as cut"]}, "method": {"name": "r²SCAN on a slab", "program": "dft"}, "notes": ["The cut breaks 15.0 Al–O (1.95 to 1.98 Å) and 11.2 Ca–O (2.80 Å) bonds per nm², for the two new faces together.", "The slab's two sides differ, so its energy and stress are their means, and any pair of numbers is in the order of the terminations.", "The slab is bare and stoichiometric. A learned potential (PET-OMat) chose its cut.", "The remaining notes are on the crystal's structure and ground state.", "The gap in r²SCAN is typically 20 to 30% too narrow, by our tests."], "caution": "Some of these results are doubtful; see the notes after them.", "values": {"mean_surface_energy_J_per_m2": null, "ionisation_energy_eV": null, "electron_affinity_eV": null}, "structure": {"cell": {"a": 5.557, "c": 21.905}, "sites": [["Ca", "2b", "1/3", "2/3", 0.0007], ["Al", "2a", 0, 0, 0.0143], ["Al", "2a", 0, 0, 0.2553], ["Al", "2b", "1/3", "2/3", 0.2832], ["Al", "2b", "1/3", "2/3", 0.4466], ["Al", "2b", "1/3", "2/3", 0.5644], ["Al", "2b", "1/3", "2/3", 0.7271], ["Al", "6c", 0.1677, 0.8323, 0.8645], ["Al", "6c", 0.1693, 0.8307, 0.1463], ["O", "2a", 0, 0, 0.1048], ["O", "2a", 0, 0, 0.4027], ["O", "2b", "1/3", "2/3", 0.2005], ["O", "2b", "1/3", "2/3", 0.8097], ["O", "6c", 0.1547, 0.8453, 0.7026], ["O", "6c", 0.1556, 0.8444, 0.3067], ["O", "6c", 0.1811, 0.8189, 0.5059], ["O", "6c", 0.4965, 0.5035, 0.9047], ["O", "6c", 0.497, 0.503, 0.1064]], "relaxed_in": "r²SCAN", "starting_structure": "a calculated one from the Alexandria database", "slab": {"atoms": 128, "thickness_A": 43.8, "surface_cell": {"a": 5.56, "b": 5.56, "gamma": 120.0}}}, "ground_state": {"method": "r²SCAN", "program": "dft", "energy_above_hull_meV_per_atom": 2, "magnetic_order": "none"}, "notes_on_the_results": {"notes": ["As cut, the slab has an electric field inside, from a polar cut or from charge that passes between its sides, and it wasn't relaxed. Another termination of this face needn't have one. Such a field tilts a slab's levels, and makes its energy depend on its thickness. So its figures are unreliable, and none is given as a value."], "on_the_method": {"known_error": "None applies, since it gives no value."}}, "run_times": {"this_property": ["The learned potential PET-OMat, first guess at the structure, which DFT may not use (64 atoms): 11 s on 4 vCPUs (Intel Xeon).", "The learned potential PET-OMat, screening and relaxations of candidate slabs, 8 runs: from 10 s (at most 128 atoms) to 15 min (at most 200 atoms, 4 faces) on 16 vCPUs, summing to 49 min.", "r²SCAN single point, 14 runs: from 18 s (64 atoms, 300 k-points) to 13 min (320 atoms, 30 k-points, cell with vacuum) on 16 vCPUs, summing to 52 min.", "r²SCAN single point, 4 runs (64 atoms): from 57 s (20 k-points) to 2.0 min (24 k-points) on 4 vCPUs (Intel Xeon), summing to 5.2 min.", "r²SCAN single point, 2 runs (320 atoms, 30 k-points, cell with vacuum): 21 to 30 min each on 32 vCPUs (Intel Xeon).", "r²SCAN relaxation in a fixed cell, 2 runs (3 k-points, cell with vacuum, 8 steps): 98 s (320 atoms) and 2.2 min (192 atoms) on 16 vCPUs.", "r²SCAN single point with band energies (320 atoms, 4 k-points, bands at 14 k-points, cell with vacuum): 12 min on 16 vCPUs (Intel Xeon).", "r²SCAN single point with band energies (64 atoms, 16 k-points, bands at 1 k-point): 39 s on 4 vCPUs (Intel Xeon).", "HSE06 single point, 2 runs: 55 s (64 atoms, 16 k-points) and 3.6 min (192 atoms, 3 k-points, cell with vacuum) on 16 vCPUs.", "Together these used 60 vCPU-hours.", "These runs were for 6 cuts of its faces together."]}}